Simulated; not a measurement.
{"formula": "HfTiP", "space_group": "P-62m", "property": "relaxed structure and formation energy", "method": {"name": "r²SCAN", "program": "dft", "known_error": "On compounds other than oxides and halides in our tests, it missed measured formation enthalpies by 0.06 eV per atom and volumes by 1.6% on average. Its competing phases and elements may have used any of our builds. Put on one zero, their energies agreed within 0.13 meV per atom in nine of ten, but about one magnetic run in fifty ended in another state."}, "notes": ["A learned potential took the relaxation's first steps, and DFT finished it. No distortion of lower symmetry was looked for, except any that an order of spins or orbitals brings, so the crystal may be unstable against one.", "The values with spin–orbit coupling rest on a further run, with no atom moved. All the others leave it out.", "The hull is built from a list of measured and predicted phases of these elements, in the same method. Most of those were relaxed by a learned potential and then loosely by DFT, which in a few left the potential's cell as it was.", "In our tests the cohesive energies of 22 transition metals missed by 0.4 eV per atom on average, and a compound carries its elements' errors in proportion.", "The states at the Fermi level are averaged over about 0.1 eV.", "A label such as P1 counts that element's sites, in the structure's order.", "The formation energy is relative to hcp Hf, ω-Ti (lower in r²SCAN than its usual form) and black P (measured enthalpies usually start from red P or else from white P, which lies higher)."], "values": {"formation_energy_eV_per_atom": -1.179, "energy_above_hull_meV_per_atom": 35, "cohesive_energy_eV_per_atom": 5.99, "band_gap_eV": 0.0, "states_at_fermi_level_per_eV_per_atom": 0.71, "unenhanced_sommerfeld_coefficient_mJ_per_K2_per_mol_of_atoms": 1.68, "density_g_per_cm3": 8.91, "volume_Å3_per_atom": 15.99, "magnetic_order": "none", "formation_energy_with_spin_orbit_eV_per_atom": -1.178, "band_gap_with_spin_orbit_eV": 0.0, "states_at_fermi_level_with_spin_orbit_per_eV_per_atom": 0.73, "dimensions_of_bonding": 3, "is_polar": false, "nearest_neighbours_Å": {"Ti–P": 2.47, "Hf–P": 2.74}, "neighbours": {"Hf": "5 P (4 at 2.74 and 1 at 2.77 Å), 6 Ti (2 at 2.95 and 4 at 3.02 Å) and 6 Hf (4 at 3.55 and 2 at 3.62 Å)", "Ti": "4 P (2 at 2.47 and 2 at 2.60 Å), 2 Ti at 2.90 Å and 6 Hf (2 at 2.95 and 4 at 3.02 Å) [TiP₄ tetrahedron, angles 94 to 117°]", "P1": "6 Ti at 2.47 Å and 3 Hf at 2.77 Å [PTi₆Hf₃ tricapped trigonal prism]", "P2": "3 Ti at 2.60 Å and 6 Hf at 2.74 Å"}, "lowest_mixture_of_other_formulas": [{"formula": "Hf2P", "space_group": "Pnnm", "share_of_atoms": 0.5, "formation_energy_eV_per_atom": -1.096, "structure_is_from": "the Materials Project"}, {"formula": "Ti2P", "space_group": "Pnma", "share_of_atoms": 0.5, "formation_energy_eV_per_atom": -1.165, "structure_is_from": "OQMD"}], "energy_above_that_mixture_meV_per_atom": -49}, "structure": {"cell": {"a": 6.773, "c": 3.622}, "sites": [["Hf", "3f", 0.409, 0, 0], ["Ti", "3g", 0.7526, 0, 0.5], ["P", "1a", 0, 0, 0], ["P", "2d", "1/3", "2/3", 0.5]], "relaxed_in": "r²SCAN", "before_relaxation": {"source": "a calculated one from the Alexandria database", "space_group": "P-62m", "cell": {"a": 6.783, "c": 3.637}, "sites": [["Hf", "3f", 0.4093, 0, 0], ["Ti", "3g", 0.7522, 0, 0.5], ["P", "1a", 0, 0, 0], ["P", "2d", "1/3", "2/3", 0.5]]}}, "notes_on_the_results": {"notes": ["Through its 5 P, Hf shares edges with 6 Hf and 6 Ti, and corners with 10 Hf (Hf–P–Hf 120 to 136°) and 6 Ti. Through its 4 P, Ti shares edges with 6 Hf and 2 Ti, and corners with 6 Hf and 10 Ti (Ti–P–Ti 94 to 140°).", "The crystal lies 35 meV per atom above another structure of this formula, one from OQMD in space group Pnma. That structure has a formation energy of −1.214 eV per atom and 16.1 Å³ per atom, and is listed with 12 atoms in its primitive cell. On its own mesh of k-points, that structure's gap is zero in r²SCAN (a full calculation may find another magnetic order, and a gap that differs by about 1 eV).", "No lower state came from starting with parallel or opposed spins."]}, "run_times": {"relaxation_and_ground_state": ["The learned potential PET-MAD, first guess at the structure, which DFT may not use (9 atoms): 18 s on 4 vCPUs (AMD EPYC).", "r²SCAN single point, 9 runs: from 9 s (9 atoms, 270 k-points, light settings) to 28 s (18 atoms, 135 k-points, spin-polarised, light settings) on 4 vCPUs (AMD EPYC), summing to 2.4 min.", "r²SCAN single point, 3 runs (18 atoms, 180 k-points, spin-polarised, light settings): 26 to 33 s each on 16 vCPUs (AMD EPYC), summing to 88 s.", "r²SCAN relaxation (9 atoms, 396 k-points, 5 steps): 17 s on 4 vCPUs (AMD EPYC).", "r²SCAN single point with band energies (9 atoms, 396 k-points, bands at 148 k-points): 9 s on 16 vCPUs (AMD EPYC).", "r²SCAN single point with density of states (9 atoms, 200 k-points, 1,600-point k-mesh for the density of states): 17 s on 4 vCPUs (AMD EPYC).", "r²SCAN+SOC single point with density of states (9 atoms, 200 k-points, 1,600-point k-mesh for the density of states): 25 s on 16 vCPUs (AMD EPYC).", "Together these used 46 vCPU-minutes."]}}